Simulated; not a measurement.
{"formula": "YBi3O6", "space_group": "R-3", "property": "electronic permittivity and Born charges", "method": {"name": "HSE06 perturbation theory, with the ions held, on the structure from r²SCAN", "program": "dft", "known_error": "In our tests of HSE06 on 19 crystals without moments, the electronic permittivity was typically 2% from the measured one, and at worst 35% too low."}, "notes": ["The indices and the reflectance, at normal incidence, hold well below the gap and above the vibrations, and the polarisability is by Clausius and Mossotti's relation. A single permittivity is a mean over directions, and the single index and the reflectance follow from the mean electronic permittivity. The principal indices are listed lowest first, and the birefringence is their spread.", "Tensors have x along a and y in the plane of a and b, and a Born tensor is that of the atom at its site's listed position, with a row for each direction of the field. An element's sites are numbered in the structure's order.", "The structure's stability wasn't tested in HSE06.", "The values leave out spin–orbit coupling.", "The remaining notes are on the crystal's structure and ground state.", "With spin–orbit coupling a gap in r²SCAN is usually too narrow, so it needn't be nearer the real one than the gap without."], "structure": {"cell": {"a": 10.379, "c": 11.126}, "sites": [["Y", "3a", 0, 0, 0], ["Y", "3b", 0, 0, 0.5], ["Bi", "18f", 0.0496, 0.2561, 0.2078], ["O", "18f", 0.0212, 0.1739, 0.8649], ["O", "18f", 0.0517, 0.2044, 0.3917]], "relaxed_in": "r²SCAN", "starting_structure": "a calculated one from the Materials Project"}, "values": {"electronic_permittivity": 4.8, "refractive_index": 2.19, "principal_refractive_indices": [2.132, 2.22, 2.22], "birefringence": 0.088, "reflectance_below_the_gap": 0.139, "electronic_polarisability_Å3_per_formula_unit": 23.1, "electronic_permittivity_tensor": [[4.93, 0, 0], [0, 4.93, 0], [0, 0, 4.54]], "born_charges_e": [{"site": "Y1", "mean": 3.78, "tensor": [[2.97, 0, 0], [0, 2.97, 0], [0, 0, 5.41]]}, {"site": "Y2", "mean": 4.22, "tensor": [[4.46, 0.25, 0], [-0.25, 4.46, 0], [0, 0, 3.73]]}, {"site": "Bi", "mean": 4.01, "tensor": [[4.32, 0.11, 0.19], [0.26, 4.04, 1.08], [0.46, 0.25, 3.67]]}, {"site": "O1", "mean": -2.79, "tensor": [[-3.64, -0.5, -0.29], [-0.27, -2.94, 0.05], [-0.3, 0.09, -1.8]]}, {"site": "O2", "mean": -2.55, "tensor": [[-1.74, -0.32, -0.12], [-0.6, -2.52, -0.12], [-0.29, 0.43, -3.39]]}]}, "ground_state": {"method": "r²SCAN", "program": "dft", "energy_above_hull_meV_per_atom": 88, "magnetic_order": "none"}, "notes_on_the_results": {"notes": ["The remaining notes are on the crystal's structure and ground state.", "Without spin–orbit coupling, a wide gap in r²SCAN of an oxide of Bi is typically within about 10% of the measured edge of absorption."]}, "run_times": {"this_property": ["HSE06 single point (20 atoms, 3×3×3 k-mesh): 24 s on 16 vCPUs (AMD EPYC).", "HSE06 DFPT permittivity and Born charges with their ground state (20 atoms, 3×3×3 k-mesh, further k-points of its own for the field's response): 72 s on 32 vCPUs (AMD EPYC).", "Together these used 45 vCPU-minutes."]}}